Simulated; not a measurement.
{"formula": "Ba2CdUS5", "space_group": "Cmc2_1", "property": "electric field gradients and quadrupole couplings", "method": {"name": "r²SCAN+rVV10", "program": "dft", "known_error": "In our tests on 74 crystals, none a known magnet or with a U, 83 quadrupole couplings lay typically 10% from the measured ones, but small ones can be far off, and in four salts with nearly degenerate d orbitals Fe's Mössbauer splittings were mostly 1.6 to 3 times too large."}, "notes": ["The gradients are for atoms at rest. Vzz is the tensor's principal value of largest size. A coupling is the size of eQVzz/h, for the isotope's tabulated quadrupole moment Q (Stone, IAEA, INDC(NDS)-0833, 2021). A site's number counts its element's sites in the structure's order.", "Spin–orbit coupling is left out, which can move the gradients at and beside U. In our tests it moved some heavy elements' by next to nothing, and Bi's in Bi₂Se₃ by over half.", "The gradients are those of the magnetic state, whose order, uneven filling of the orbitals or slight distortion can give a site a gradient or an asymmetry that the structure's symmetry forbids. Where it makes a site's atoms differ, the largest is given. An NQR line leaves out the hyperfine field of that order, which would split it.", "The remaining notes are on the crystal's structure and ground state.", "A partly filled 5f shell has several states in r²SCAN, and a calculation can end in one that is up to 0.1 eV per atom above the lowest, with another gap and another ranking of the magnetic orders.", "The ground state's moments on uranium are the spins alone, without the orbital moments that spin–orbit coupling brings. The real moments on uranium, and their order, may be quite different, or they may vanish.", "r²SCAN puts the filled 5f levels of uranium too high and the empty ones too low, so the real gap may be much wider than r²SCAN's.", "With spin–orbit coupling a gap in r²SCAN+rVV10 is usually too narrow, so it needn't be nearer the real one than the gap without.", "r²SCAN+rVV10 can choose the wrong magnetic order, or give one to a crystal that really has none."], "caution": "Some of these results are doubtful; see the notes after them.", "values": {"sites": {"Ba1": {"Vzz_1e21_V_per_m2": -9.13, "asymmetry": 0.68, "isotope": "137Ba", "quadrupole_coupling_size_MHz": 52.1, "highest_NQR_line_MHz": 28.0}, "Ba2": {"Vzz_1e21_V_per_m2": 5.7, "asymmetry": 0.36, "isotope": "137Ba", "quadrupole_coupling_size_MHz": 32.5, "highest_NQR_line_MHz": 16.6}, "Cd": {"Vzz_1e21_V_per_m2": 16.1, "asymmetry": 0.5}, "U": {"Vzz_1e21_V_per_m2": null}, "S1": {"Vzz_1e21_V_per_m2": -4.98, "asymmetry": 0.82, "Vzz_axis": "towards a neighbouring U", "isotope": "33S", "quadrupole_coupling_size_MHz": 8.35, "highest_NQR_line_MHz": 4.62}, "S2": {"Vzz_1e21_V_per_m2": -1.4, "asymmetry": 0.36, "Vzz_axis": "at 75° to its shortest bond (to U)", "isotope": "33S", "quadrupole_coupling_size_MHz": 2.35, "highest_NQR_line_MHz": 1.2}, "S3": {"Vzz_1e21_V_per_m2": 2.17, "asymmetry": 0.24, "Vzz_axis": "towards a neighbouring Cd", "isotope": "33S", "quadrupole_coupling_size_MHz": 3.63, "highest_NQR_line_MHz": 1.83}, "S4": {"Vzz_1e21_V_per_m2": 1.21, "asymmetry": 0.1, "Vzz_axis": "at 82° to its shortest bond (to U)", "isotope": "33S", "quadrupole_coupling_size_MHz": 2.02, "highest_NQR_line_MHz": 1.01}, "S5": {"Vzz_1e21_V_per_m2": 8.32, "asymmetry": 0.08, "Vzz_axis": "towards a neighbouring Cd", "isotope": "33S", "quadrupole_coupling_size_MHz": 14.0, "highest_NQR_line_MHz": 6.99}}}, "structure": {"cell": {"a": 4.196, "b": 17.789, "c": 12.864}, "sites": [["Ba", "4a", 0, 0.1093, 0], ["Ba", "4a", 0, 0.1286, 0.3771], ["Cd", "4a", 0, 0.4578, 0.2377], ["U", "4a", 0, 0.2073, 0.673], ["S", "4a", 0, 0.0569, 0.6315], ["S", "4a", 0, 0.2867, 0.0358], ["S", "4a", 0, 0.3079, 0.3131], ["S", "4a", 0, 0.3553, 0.685], ["S", "4a", 0, 0.4952, 0.9159]], "relaxed_in": "r²SCAN+rVV10", "starting_structure": "a calculated one from the Alexandria database"}, "ground_state": {"method": "r²SCAN+rVV10", "program": "dft", "energy_above_hull_meV_per_atom": 2, "magnetic_order": "ferromagnetic", "kind_of_order_is_decided_in_this_method": false}, "notes_on_the_results": {"notes": ["In 10²¹ V/m², Vzz comes out as −5.94 (asymmetry 0.94) at U. That isn't given as a value, since the f shell may be partly filled, and this calculation can't be relied on for which of its orbitals are filled.", "By Löwdin's projections, S1's p orbital along the axis of Vzz holds 1.61 electrons, and the two across it 1.61 each on average; S3's p orbital along the axis of Vzz holds 1.59 electrons, and the two across it 1.56 each on average; S5's p orbital along the axis of Vzz holds 1.57 electrons, and the two across it 1.66 each on average. These counts move charge from anions to cations, so they compare only between sites with like neighbours, and to about 0.03 electron. In our tests an imbalance of under 0.2 electron followed the gradient poorly.", "Where the asymmetry is near 1, Vzz's sign and axis say little.", "The remaining notes are on the crystal's structure and ground state.", "The magnetic order is undecided, since the lowest states are too close to rank with confidence."]}, "run_times": {"this_property": ["r²SCAN+rVV10 single point with electric field gradients (18 atoms, 160 k-points, spin-polarised): 4.9 min on 16 vCPUs (Intel Xeon).", "r²SCAN+rVV10 single point (18 atoms, 160 k-points, spin-polarised): 6.3 min on 16 vCPUs (Intel Xeon).", "Together these used 3.0 vCPU-hours."]}}